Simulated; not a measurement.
{"formula": "BaGaGeH", "space_group": "P3m1", "property": "Seebeck coefficient against doping and temperature", "of": {"carriers": "electrons"}, "method": {"name": "Boltzmann equation at a constant relaxation time, on HSE06's bands with spin–orbit coupling, as our own script fitted them to its levels and r²SCAN's", "program": "The DFT code and BoltzTraP2 26.3.1", "known_error": "In our tests on 16 doped crystals with gaps under 1 eV in r²SCAN, it missed 66 measured coefficients by 20 μV/K in the median, and nine in ten by under 70."}, "notes": ["BoltzTraP2 interpolated the bands from 309 k-points that symmetry leaves distinct, and misses further points near the edges by about 3 meV.", "Each mass is that of one parabolic band with as many electrons and the same conductivity or Seebeck coefficient. Those are of the electrons alone, and count the undoped crystal's own among them.", "The values without an axis are for grains of all orientations side by side.", "While one sign of carrier conducts, the coefficient depends on how the relaxation time changes with energy, and not on its length. The second set of values has scattering in proportion to the density of states, which in doped crystals missed measurements by more, nearly always falling short, and sometimes had the wrong sign.", "The highest power factor is sought among the dopings of 10¹⁷ to 10²¹ per cm³ that give the coefficient the carriers' own sign, and leave the Fermi level within 0.5 eV of the gap.", "Doping only moves the Fermi level in the static crystal's bands, which is crude at 10²¹ per cm³. Phonon drag and polarons are left out, and whether the crystal can be so doped or so heated isn't calculated."], "caution": "Some of these results are doubtful; see the notes after them.", "values": {"net_doping_per_cm3": [1e+18, 1e+19, 1e+20, 1e+21], "seebeck_coefficient_microvolt_per_K": {"300 K": [-344, -222, -116, -29], "600 K": [-547, -357, -190, -58], "900 K": [-568, -425, -240, -86]}, "seebeck_coefficient_with_scattering_by_density_of_states_microvolt_per_K": {"300 K": [-178, -20, -19, -13], "600 K": [-342, -154, -44, -28], "900 K": [-408, -246, -97, -41]}, "seebeck_coefficient_by_axis_microvolt_per_K": {"a": {"300 K": [-339, -217, -114, -28], "600 K": [-543, -354, -188, -56], "900 K": [-565, -422, -238, -82]}, "c": {"300 K": [-408, -270, -127, -36], "600 K": [-578, -384, -203, -72], "900 K": [-592, -447, -258, -109]}}, "conductivity_over_relaxation_time_1e18_per_ohm_m_s": {"300 K": [0.22, 1.6, 12, 96], "600 K": [0.13, 1.3, 11, 94], "900 K": [0.13, 1.1, 11, 91]}, "conductivity_over_relaxation_time_by_axis_1e18_per_ohm_m_s": {"a": {"300 K": [0.31, 2.3, 16, 130], "600 K": [0.18, 1.7, 15, 120], "900 K": [0.17, 1.5, 14, 120]}, "c": {"300 K": [0.046, 0.42, 3.9, 38], "600 K": [0.04, 0.4, 3.9, 38], "900 K": [0.043, 0.39, 3.9, 38]}}, "undoped_seebeck_coefficient_microvolt_per_K": {"600 K": -288, "900 K": -230}, "undoped_seebeck_coefficient_with_scattering_by_density_of_states_microvolt_per_K": {"600 K": -416, "900 K": -254}, "undoped_seebeck_coefficient_by_axis_microvolt_per_K": {"a": {"600 K": -284, "900 K": -227}, "c": {"600 K": -326, "900 K": -257}}, "undoped_conductivity_over_relaxation_time_1e18_per_ohm_m_s": {"600 K": 0.0014, "900 K": 0.047}, "undoped_conductivity_over_relaxation_time_by_axis_1e18_per_ohm_m_s": {"a": {"600 K": 0.0019, "900 K": 0.063}, "c": {"600 K": 0.00041, "900 K": 0.016}}, "undoped_carriers_of_each_sign_per_cm3": {"600 K": 6800000000000000.0, "900 K": 2.7e+17}, "fermi_level_above_the_conduction_band_bottom_eV": {"300 K": [-0.01, 0.06, 0.15, 0.41], "600 K": [-0.14, -0.02, 0.12, 0.4], "900 K": [-0.3, -0.12, 0.07, 0.39]}, "conductivity_mass_in_electron_masses": {"300 K": [0.13, 0.17, 0.24, 0.29], "600 K": [0.21, 0.22, 0.25, 0.3], "900 K": [0.25, 0.25, 0.26, 0.31]}, "seebeck_mass_in_electron_masses": {"300 K": [0.31, 0.54, 0.92, 0.95], "600 K": [0.76, 0.8, 0.95, 0.98], "900 K": [0.91, 0.92, 0.97, 1.0]}, "highest_power_factor_over_relaxation_time_1e10_W_per_m_K2_s": {"300 K": 16, "600 K": 46, "900 K": 79}, "doping_at_that_power_factor_per_cm3": {"300 K": 1e+20, "600 K": 3e+20, "900 K": 4e+20}, "seebeck_coefficient_at_that_power_factor_microvolt_per_K": {"300 K": -104, "600 K": -130, "900 K": -143}, "gap_of_these_bands_eV": 0.81}, "structure": {"cell": {"a": 4.326, "c": 5.252}, "sites": [["Ba", "1a", 0, 0, 0], ["Ga", "1b", "1/3", "2/3", 0.4523], ["Ge", "1c", "2/3", "1/3", 0.5525], ["H", "1b", "1/3", "2/3", 0.1246]], "relaxed_in": "r²SCAN", "starting_structure": "a calculated one from the Materials Project"}, "ground_state": {"method": "r²SCAN", "program": "dft", "energy_above_hull_meV_per_atom": 0, "magnetic_order": "none"}, "notes_on_the_results": {"notes": ["The bands are r²SCAN's, corrected by a fit to HSE06's own levels at 65 k-points. Near the edges the fit misses a point that is left out of it by about 4 meV, on average.", "The bands have a gap of 0.81 eV, against a gap of 0.50 eV in r²SCAN with spin–orbit coupling.", "Within 0.3 eV of their bottom, the conduction bands have minima at A (one valley), at M (3 valleys, 0.09 eV higher) and at Γ (one valley, 0.18 eV higher). Valleys with a barrier of under 15 meV between them count as one.", "The undoped crystal's own electrons and holes change the coefficient by 10 μV/K or more up to 10¹⁸ per cm³ at 900 K, and the second set's often at heavier doping and lower temperature too. Those values hang on the gap, and on giving electrons and holes the same relaxation time.", "The undoped values hang on the gap, and the coefficient above all on the assumption that electrons and holes have the same relaxation time. At 600 K they hold only for a perfect crystal, since a real one's defects can outnumber so few carriers. At 300 K the gap is too wide for the sums to give them.", "The remaining notes are on the crystal's structure and ground state.", "At its size, the gap in r²SCAN is typically 20 to 40% too narrow, by our tests, and can be under half the real one."]}, "run_times": {"this_property": ["r²SCAN+SOC single point with band energies, 5 runs (4 atoms, 288 k-points): from 10 s (bands at 17 k-points) to 58 s (bands at 63 k-points) on 4 vCPUs, summing to 2.1 min.", "r²SCAN+SOC single point with band energies, 2 runs (4 atoms, 288 k-points): 7 s (bands at 78 k-points) and 10 s (bands at 106 k-points) on 16 vCPUs.", "Gaussian-process model of a hybrid's correction to the bands, 3 runs: 1 to 2 s each on 4 vCPUs (AMD EPYC), summing to 5 s.", "HSE06+SOC single point with band energies, 2 runs (4 atoms, 100 k-points, light settings): 44 s (bands at 20 k-points) and 1.7 min (bands at 28 k-points) on 16 vCPUs.", "BoltzTraP2, band interpolation and Boltzmann transport (4 atoms, 8 bands, 309 irreducible k-points): 39 s on 4 vCPUs (AMD EPYC).", "BoltzTraP2, band interpolation and search for valleys (4 atoms, 8 bands, 309 irreducible k-points): 43 s on 4 vCPUs (AMD EPYC).", "Together these used 58 vCPU-minutes."]}}